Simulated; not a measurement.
{"formula": "Sr4GeP4", "space_group": "P-43n", "property": "infrared spectrum", "method": {"name": "r²SCAN+rVV10, from the harmonic vibrations at Γ and the Born charges, with the response to a field in r²SCAN", "program": "dft", "known_error": "In our tests of r²SCAN on 200 measured infrared and Raman lines of 41 crystals, half of the frequencies were within 1.6% and nine in ten within 7%, soft ones worst, but no intensity was compared with a measurement."}, "notes": ["By symmetry, the optical modes are 8A1 + 17E, seen in Raman spectra alone; 27T2, seen in both Raman and infrared spectra; and 9A2 + 27T1, seen in neither.", "Only a few kinds of bond are examined in naming a mode's motion, so it may also stretch others.", "The lines are at their harmonic, transverse frequencies. Stability away from Γ wasn't calculated. Intensities are areas, averaged over directions and for a mole of the formula as it's written. A relative one has the largest as 100, and is null where symmetry forbids the line. Only the main shares of the kinetic energy are given.", "The remaining notes are on the crystal's structure and ground state.", "The gap in r²SCAN+rVV10 is typically 20 to 30% too narrow, by our tests."], "caution": "Some of these results are doubtful; see the notes after them.", "values": {"infrared_active_lines": 27, "strongest_line_cm-1": 213, "its_intensity_km_per_mol": 1006, "total_intensity_km_per_mol": 4420, "highest_polar_longitudinal_frequency_cm-1": 359, "lines": [{"frequency_cm-1": 58, "symmetry": "T2", "relative_intensity": 0, "raman_active": true, "kinetic_energy": "Sr 66%, P 21%"}, {"frequency_cm-1": 58, "symmetry": "T1", "relative_intensity": null, "raman_active": false, "kinetic_energy": "Sr 64%, P 22%"}, {"frequency_cm-1": 69, "symmetry": "T2", "relative_intensity": 0, "raman_active": true, "kinetic_energy": "Sr 77%, P 17%"}, {"frequency_cm-1": 69, "symmetry": "T1", "relative_intensity": null, "raman_active": false, "kinetic_energy": "Sr 80%"}, {"frequency_cm-1": 80, "symmetry": "T2", "relative_intensity": 0, "raman_active": true, "kinetic_energy": "Sr 72%, P 16%"}, {"frequency_cm-1": 83, "symmetry": "E", "relative_intensity": null, "raman_active": true, "kinetic_energy": "Sr 83%"}, {"frequency_cm-1": 84, "symmetry": "T1", "relative_intensity": null, "raman_active": false, "kinetic_energy": "Sr 86%"}, {"frequency_cm-1": 85, "symmetry": "T2", "relative_intensity": 0, "raman_active": true, "kinetic_energy": "Sr 89%"}, {"frequency_cm-1": 86, "symmetry": "E", "relative_intensity": null, "raman_active": true, "kinetic_energy": "Sr 91%"}, {"frequency_cm-1": 88, "symmetry": "T1", "relative_intensity": null, "raman_active": false, "kinetic_energy": "Sr 92%"}, {"frequency_cm-1": 88, "symmetry": "T2", "relative_intensity": 0, "raman_active": true, "kinetic_energy": "Sr 92%"}, {"frequency_cm-1": 89, "symmetry": "T1", "relative_intensity": null, "raman_active": false, "kinetic_energy": "Sr 92%"}, {"frequency_cm-1": 91, "symmetry": "A2", "relative_intensity": null, "raman_active": false, "kinetic_energy": "Sr 80%, Ge 16%"}, {"frequency_cm-1": 91, "symmetry": "E", "relative_intensity": null, "raman_active": true, "kinetic_energy": "Sr 97%"}, {"frequency_cm-1": 92, "symmetry": "T1", "relative_intensity": null, "raman_active": false, "kinetic_energy": "Sr 86%"}, {"frequency_cm-1": 93, "symmetry": "T2", "relative_intensity": 0, "raman_active": true, "kinetic_energy": "Sr 82%"}, {"frequency_cm-1": 94, "symmetry": "T2", "relative_intensity": 0, "raman_active": true, "kinetic_energy": "Sr 79%"}, {"frequency_cm-1": 95, "symmetry": "T1", "relative_intensity": null, "raman_active": false, "kinetic_energy": "Sr 71%, Ge 19%"}, {"frequency_cm-1": 96, "symmetry": "T1", "relative_intensity": null, "raman_active": false, "kinetic_energy": "Sr 92%"}, {"frequency_cm-1": 97, "symmetry": "A1", "relative_intensity": null, "raman_active": true, "kinetic_energy": "Sr 86%"}, {"frequency_cm-1": 99, "symmetry": "T2", "relative_intensity": 1, "raman_active": true, "kinetic_energy": "Sr 89%"}, {"frequency_cm-1": 104, "symmetry": "E", "relative_intensity": null, "raman_active": true, "kinetic_energy": "Sr 90%"}, {"frequency_cm-1": 104, "symmetry": "A2", "relative_intensity": null, "raman_active": false, "kinetic_energy": "Sr 83%"}, {"frequency_cm-1": 110, "symmetry": "T2", "relative_intensity": 3, "raman_active": true, "kinetic_energy": "Sr 82%"}, {"frequency_cm-1": 110, "symmetry": "T1", "relative_intensity": null, "raman_active": false, "kinetic_energy": "Sr 80%"}, {"frequency_cm-1": 112, "symmetry": "E", "relative_intensity": null, "raman_active": true, "kinetic_energy": "Sr 93%"}, {"frequency_cm-1": 115, "symmetry": "A1", "relative_intensity": null, "raman_active": true, "kinetic_energy": "Sr 96%"}, {"frequency_cm-1": 116, "symmetry": "T2", "relative_intensity": 0, "raman_active": true, "kinetic_energy": "Sr 86%"}, {"frequency_cm-1": 116, "symmetry": "T1", "relative_intensity": null, "raman_active": false, "kinetic_energy": "Sr 86%"}, {"frequency_cm-1": 118, "symmetry": "T1", "relative_intensity": null, "raman_active": false, "kinetic_energy": "Sr 79%"}, {"frequency_cm-1": 119, "symmetry": "E", "relative_intensity": null, "raman_active": true, "kinetic_energy": "Sr 88%"}, {"frequency_cm-1": 124, "symmetry": "A2", "relative_intensity": null, "raman_active": false, "kinetic_energy": "Sr 88%"}, {"frequency_cm-1": 124, "symmetry": "T2", "relative_intensity": 7, "raman_active": true, "kinetic_energy": "Sr 88%"}, {"frequency_cm-1": 126, "symmetry": "A1", "relative_intensity": null, "raman_active": true, "kinetic_energy": "Sr 98%"}, {"frequency_cm-1": 130, "symmetry": "E", "relative_intensity": null, "raman_active": true, "kinetic_energy": "Sr 96%"}, {"frequency_cm-1": 134, "symmetry": "E", "relative_intensity": null, "raman_active": true, "kinetic_energy": "Sr 95%"}, {"frequency_cm-1": 141, "symmetry": "A2", "relative_intensity": null, "raman_active": false, "kinetic_energy": "Sr 89%"}, {"frequency_cm-1": 143, "symmetry": "A1", "relative_intensity": null, "raman_active": true, "kinetic_energy": "Sr 91%"}, {"frequency_cm-1": 145, "symmetry": "T1", "relative_intensity": null, "raman_active": false, "kinetic_energy": "Sr 73%, Ge 15%"}, {"frequency_cm-1": 156, "symmetry": "T1", "relative_intensity": null, "raman_active": false, "kinetic_energy": "P 69%, Sr 18%", "motion": "turns GeP₄ groups"}, {"frequency_cm-1": 158, "symmetry": "T2", "relative_intensity": 13, "raman_active": true, "kinetic_energy": "P 57%, Ge 23%, Sr 20%"}, {"frequency_cm-1": 160, "symmetry": "T1", "relative_intensity": null, "raman_active": false, "kinetic_energy": "P 63%, Ge 19%, Sr 18%"}, {"frequency_cm-1": 164, "symmetry": "T2", "relative_intensity": 92, "raman_active": true, "kinetic_energy": "P 39%, Sr 38%, Ge 22%"}, {"frequency_cm-1": 165, "symmetry": "T1", "relative_intensity": null, "raman_active": false, "kinetic_energy": "Sr 44%, P 32%, Ge 24%"}, {"frequency_cm-1": 165, "symmetry": "T2", "relative_intensity": 11, "raman_active": true, "kinetic_energy": "P 38%, Sr 34%, Ge 28%"}, {"frequency_cm-1": 167, "symmetry": "E", "relative_intensity": null, "raman_active": true, "kinetic_energy": "P 89%", "motion": "turns GeP₄ groups"}, {"frequency_cm-1": 167, "symmetry": "T1", "relative_intensity": null, "raman_active": false, "kinetic_energy": "P 69%, Sr 22%", "motion": "turns GeP₄ groups"}, {"frequency_cm-1": 168, "symmetry": "T2", "relative_intensity": 8, "raman_active": true, "kinetic_energy": "P 59%, Sr 29%"}, {"frequency_cm-1": 169, "symmetry": "E", "relative_intensity": null, "raman_active": true, "kinetic_energy": "Ge 42%, Sr 29%, P 29%", "motion": "shifts GeP₄ groups"}, {"frequency_cm-1": 170, "symmetry": "T2", "relative_intensity": 0, "raman_active": true, "kinetic_energy": "P 51%, Sr 32%, Ge 17%"}, {"frequency_cm-1": 172, "symmetry": "T1", "relative_intensity": null, "raman_active": false, "kinetic_energy": "P 50%, Sr 39%"}, {"frequency_cm-1": 173, "symmetry": "T2", "relative_intensity": 2, "raman_active": true, "kinetic_energy": "P 82%, Sr 16%", "motion": "turns GeP₄ groups"}, {"frequency_cm-1": 174, "symmetry": "A1", "relative_intensity": null, "raman_active": true, "kinetic_energy": "P 79%, Sr 21%", "motion": "turns GeP₄ groups"}, {"frequency_cm-1": 174, "symmetry": "T1", "relative_intensity": null, "raman_active": false, "kinetic_energy": "P 69%, Sr 28%", "motion": "turns GeP₄ groups"}, {"frequency_cm-1": 178, "symmetry": "T2", "relative_intensity": 47, "raman_active": true, "kinetic_energy": "P 49%, Sr 38%"}, {"frequency_cm-1": 179, "symmetry": "T1", "relative_intensity": null, "raman_active": false, "kinetic_energy": "P 81%, Sr 18%", "motion": "turns GeP₄ groups"}, {"frequency_cm-1": 181, "symmetry": "A2", "relative_intensity": null, "raman_active": false, "kinetic_energy": "Sr 46%, P 34%, Ge 20%"}, {"frequency_cm-1": 195, "symmetry": "T1", "relative_intensity": null, "raman_active": false, "kinetic_energy": "P 89%", "motion": "bends GeP₄ groups"}, {"frequency_cm-1": 204, "symmetry": "E", "relative_intensity": null, "raman_active": true, "kinetic_energy": "P 96%", "motion": "bends GeP₄ groups"}, {"frequency_cm-1": 205, "symmetry": "T2", "relative_intensity": 3, "raman_active": true, "kinetic_energy": "P 77%, Ge 18%", "motion": "bends GeP₄ groups"}, {"frequency_cm-1": 209, "symmetry": "T2", "relative_intensity": 2, "raman_active": true, "kinetic_energy": "P 91%", "motion": "bends GeP₄ groups"}, {"frequency_cm-1": 209, "symmetry": "E", "relative_intensity": null, "raman_active": true, "kinetic_energy": "P 94%", "motion": "bends GeP₄ groups"}, {"frequency_cm-1": 211, "symmetry": "A1", "relative_intensity": null, "raman_active": true, "kinetic_energy": "P 94%", "motion": "bends GeP₄ groups"}, {"frequency_cm-1": 212, "symmetry": "E", "relative_intensity": null, "raman_active": true, "kinetic_energy": "P 95%", "motion": "bends GeP₄ groups"}, {"frequency_cm-1": 213, "symmetry": "T2", "relative_intensity": 100, "raman_active": true, "kinetic_energy": "P 71%, Ge 25%", "motion": "bends GeP₄ groups"}, {"frequency_cm-1": 217, "symmetry": "A2", "relative_intensity": null, "raman_active": false, "kinetic_energy": "P 83%", "motion": "bends GeP₄ groups"}, {"frequency_cm-1": 220, "symmetry": "T1", "relative_intensity": null, "raman_active": false, "kinetic_energy": "P 75%, Ge 18%", "motion": "bends GeP₄ groups"}, {"frequency_cm-1": 223, "symmetry": "E", "relative_intensity": null, "raman_active": true, "kinetic_energy": "P 93%", "motion": "bends GeP₄ groups"}, {"frequency_cm-1": 224, "symmetry": "T1", "relative_intensity": null, "raman_active": false, "kinetic_energy": "P 71%, Ge 18%", "motion": "bends GeP₄ groups"}, {"frequency_cm-1": 225, "symmetry": "T2", "relative_intensity": 2, "raman_active": true, "kinetic_energy": "P 79%, Ge 16%", "motion": "bends GeP₄ groups"}, {"frequency_cm-1": 231, "symmetry": "T2", "relative_intensity": 0, "raman_active": true, "kinetic_energy": "P 85%", "motion": "bends GeP₄ groups"}, {"frequency_cm-1": 232, "symmetry": "T1", "relative_intensity": null, "raman_active": false, "kinetic_energy": "P 88%", "motion": "bends GeP₄ groups"}, {"frequency_cm-1": 232, "symmetry": "E", "relative_intensity": null, "raman_active": true, "kinetic_energy": "P 91%", "motion": "bends GeP₄ groups"}, {"frequency_cm-1": 236, "symmetry": "A2", "relative_intensity": null, "raman_active": false, "kinetic_energy": "P 90%", "motion": "bends GeP₄ groups"}, {"frequency_cm-1": 322, "symmetry": "T2", "relative_intensity": 35, "raman_active": true, "kinetic_energy": "P 73%, Ge 25%", "motion": "stretches Ge–P antisymmetrically"}, {"frequency_cm-1": 325, "symmetry": "T2", "relative_intensity": 58, "raman_active": true, "kinetic_energy": "P 72%, Ge 26%", "motion": "stretches Ge–P antisymmetrically"}, {"frequency_cm-1": 327, "symmetry": "A2", "relative_intensity": null, "raman_active": false, "kinetic_energy": "P 75%, Ge 24%", "motion": "stretches Ge–P antisymmetrically"}, {"frequency_cm-1": 328, "symmetry": "T1", "relative_intensity": null, "raman_active": false, "kinetic_energy": "P 76%, Ge 23%", "motion": "stretches Ge–P antisymmetrically"}, {"frequency_cm-1": 329, "symmetry": "E", "relative_intensity": null, "raman_active": true, "kinetic_energy": "P 74%, Ge 25%", "motion": "stretches Ge–P antisymmetrically"}, {"frequency_cm-1": 330, "symmetry": "T1", "relative_intensity": null, "raman_active": false, "kinetic_energy": "P 77%, Ge 22%", "motion": "stretches Ge–P antisymmetrically"}, {"frequency_cm-1": 333, "symmetry": "T2", "relative_intensity": 0, "raman_active": true, "kinetic_energy": "P 75%, Ge 24%", "motion": "stretches Ge–P antisymmetrically"}, {"frequency_cm-1": 334, "symmetry": "A1", "relative_intensity": null, "raman_active": true, "kinetic_energy": "P 99%", "motion": "stretches Ge–P symmetrically"}, {"frequency_cm-1": 338, "symmetry": "E", "relative_intensity": null, "raman_active": true, "kinetic_energy": "P 97%", "motion": "stretches Ge–P symmetrically"}, {"frequency_cm-1": 339, "symmetry": "T2", "relative_intensity": 50, "raman_active": true, "kinetic_energy": "P 74%, Ge 25%", "motion": "stretches Ge–P antisymmetrically"}, {"frequency_cm-1": 340, "symmetry": "T1", "relative_intensity": null, "raman_active": false, "kinetic_energy": "P 92%", "motion": "stretches Ge–P"}, {"frequency_cm-1": 343, "symmetry": "A1", "relative_intensity": null, "raman_active": true, "kinetic_energy": "P 99%", "motion": "stretches Ge–P symmetrically"}, {"frequency_cm-1": 344, "symmetry": "A2", "relative_intensity": null, "raman_active": false, "kinetic_energy": "P 96%", "motion": "stretches Ge–P"}, {"frequency_cm-1": 349, "symmetry": "T1", "relative_intensity": null, "raman_active": false, "kinetic_energy": "P 76%, Ge 23%", "motion": "stretches Ge–P antisymmetrically"}]}, "structure": {"cell": {"a": 12.484}, "sites": [["Sr", "8e", 0.145, 0.145, 0.145], ["Sr", "24i", 0.096, 0.3553, 0.8674], ["Ge", "2a", 0, 0, 0], ["Ge", "6c", 0.25, 0.5, 0], ["P", "8e", 0.3915, 0.3915, 0.3915], ["P", "24i", 0.1067, 0.3524, 0.6173]], "relaxed_in": "r²SCAN+rVV10", "starting_structure": "a calculated one from the Materials Project"}, "ground_state": {"method": "r²SCAN+rVV10", "program": "dft", "energy_above_hull_meV_per_atom": 0, "magnetic_order": "none"}, "notes_on_the_results": {"notes": ["The second strongest line, at 164 cm⁻¹, is 92% as strong as the strongest, so a small error could make them change places.", "The Born charges, as means over directions and each element's atoms, are 2.41 for Sr, 2.23 for Ge and −2.96 for P. A line's dipole needn't follow from the mean Born charges, since their principal values run from −3.75 to −2.52 for P. A flat surface's strongest phonon polariton, at which the permittivity is −1, lies at 355 cm⁻¹, and most of its motion is that of lines of higher frequency than the one at 213 cm⁻¹."]}, "run_times": {"this_property": ["r²SCAN+rVV10 finite-difference Γ-point phonons with their ground state (72 atoms, 3×3×3 k-mesh): 33 min on 16 vCPUs (Intel Xeon).", "r²SCAN DFPT permittivity and Born charges with their ground state (72 atoms, 3×3×3 k-mesh, further k-points of its own for the field's response): 8 s on one H100 GPU.", "Together these used 8.7 vCPU-hours and 8 s of an H100."]}}